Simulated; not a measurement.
{"subject": "Diffusion of one Sn adatom on Pd(100)", "series": ["Adatoms on Pd(100), in which the adatom changes", "Sn adatoms on metals' fcc (100) faces, in which the substrate's metal changes"], "substrate": "The cell has Pd₈₀ and one adatom, in 10.96 × 10.96 Å at 90°, and is 23.2 Å high. It was cut from the fcc crystal (a = 3.875 Å in PBEsol), with close-packed rows along x, and its lowest 32 atoms are held. The clean slab was relaxed in each semilocal method, also from one random shake, which found nothing lower by over 0.02 eV. No other reconstruction was tried, whatever the real face does.", "method": {"PBEsol": "Plane-wave PAW in the DFT code, with a cutoff of 420 eV (the middle of a smooth one), 3 × 3 k-points centred on Γ, Gaussian smearing of 0.15 eV extrapolated to zero, and a dipole correction. Sites and saddles were run without spin, unless a test of each found a lower magnetic state. Each site and saddle is converged to 0.03 eV/Å on DFT's own forces, and each saddle's DFT curvature along its path is negative or nearly zero, unless a doubt says otherwise. Forces had an SCF tolerance of 1e-6 eV an atom, which is looser than the default. Each energy had the default, and the program's search for lower electronic states. In a magnetic slab that search keeps the order of the slab's moments.", "r²SCAN+rVV10": "Converged in the same way at its own lattice constant (+0.4%), with a cutoff of 450 eV. Its points began at PBEsol's, and it had no search of its own for other sites or paths.", "RPBE": "Converged in the same way at its own lattice constant (+2.7%), with a cutoff of 420 eV. Its points began at PBEsol's, and it had no search of its own for other sites or paths.", "search": "The learned potential PET-MAD-S v1.6.0, corrected to this case's 15 PBEsol points, proposed the structures. From 5 unlike places it found 1 site and traced 1 path between sites, and 2 exchanges with one surface atom, of which DFT followed the lowest if it came within about 0.6 eV of the hops. Every energy here is DFT's, but which sites a saddle joins, and the stability of each point in other directions, rest on that corrected potential.", "left_out": "The energies have no zero-point or thermal part, and no spin–orbit coupling. The cell is neutral, and the surface has no defects but those named."}, "known_errors": ["Against 87 measured barriers on flat faces, mostly of metals, r²SCAN+rVV10's median error is 26% (0.08 eV), more often too high than too low, which misses our mark of 20%. Between cases that share an adatom or a substrate and differ by over 0.1 eV, it has the right order in 169 of 186 pairs, with a mean error of 47% of the mean difference. The measurements have errors too, and those of different laboratories sometimes differ severalfold. On the 67 that all three have, the median errors are 25% in r²SCAN+rVV10, 26% in PBEsol and 19% in RPBE.", "Against 26 measured adsorption energies of metal atoms, nearly all on metals, r²SCAN+rVV10's median error is 26% (0.53 eV; always guessing the measured median gives 15%), and it binds too strongly in 21. That misses our mark of 10%.", "A harder search from other starts, begun on another potential, was made for 24 random cases of this sort. It changed none of 31 barriers by over 0.03 eV, and 2 more had a value in only one of the searches. Rearranged structures are only met by chance, and it met one over 0.1 eV below the usual search's lowest in 1 of those cases. In one its lowest site was 1.6 eV (20%) higher.", "In 15 random cases on flat metals, two more layers with a finer k-mesh and more vacuum changed barriers by a mean of 0.01 eV (2% of their mean size) and at most 0.03 eV, and adsorption energies by a mean of 0.04 eV (1% or less of their mean size) and at most 0.14 eV. In 1 case the larger cell gave no barrier. In one more the two cells' lowest sites were unlike structures, 2.8 eV apart.", "In 11 random cases on flat metals, a wider cell changed barriers by a mean of 0.01 eV (3% of their mean size) and at most 0.07 eV, and adsorption energies by a mean of 0.04 eV (1% of their mean size) and at most 0.11 eV. In one more the two cells' lowest sites were unlike structures, 1.1 eV apart."], "meanings": "An adsorption energy is from the clean slab and the free atom, and is negative where the atom binds. A barrier for hopping is the highest saddle on the lowest route that was found from the adatom's lowest site to a copy of it, less that site's energy. A structure counts as rearranged, and not as a site, if an atom of the slab has left its place, or if the adatom lies over 2 Å below where it would touch the slab from above (by covalent radii). In an exchange the adatom takes a surface atom's place, and that atom becomes the adatom. Its barrier also counts from the lowest site.", "doubts": ["Some of these results are doubtful; see the notes after them."], "energies_eV": {"barrier for hopping, in the easiest direction": {"PBEsol": 0.916, "r²SCAN+rVV10": 0.921, "RPBE": 0.794}, "barrier for exchange with a surface atom": {"PBEsol": 0.899, "r²SCAN+rVV10": 0.884, "RPBE": 0.713}, "adsorption energy": {"PBEsol": -5.774, "r²SCAN+rVV10": -5.596, "RPBE": -4.646}}, "agreement_between_methods": ["The barrier for hopping spans 0.127 eV among these 3 methods, or 14% of their mean size.", "The adsorption energy spans 1.128 eV among these 3 methods, or 21% of their mean size.", "Of the easiest hop and exchange, exchange is lower in r²SCAN+rVV10 and RPBE, while the two lie within 0.02 eV in PBEsol.", "They agree on the sign of each energy that more than one of them gives."], "rates_per_second": {"about": "At 25, 100, 250 and 400 °C, for crossing one copy of that saddle from the site that its barrier counts from, by transition-state theory with no tunnelling or recrossing. Every method takes PBEsol's prefactors, which treat the adatom alone, on a held slab, as a quantum harmonic oscillator. The prefactors haven't been checked against measurements, and an error of 0.1 eV in a barrier changes a rate 49-fold at 25 °C and 5.6-fold at 400 °C.", "hopping, in the easiest direction": {"prefactor": "3.1e12, 3.1e12, 3.1e12, 3.1e12 (from vibrations of 3.3, 3.3 and 4.2 THz at the site, and 3.1 and 4.9 THz across the saddle)", "PBEsol": "1.0e-3, 1.3e0, 4.6e3, 4.3e5", "r²SCAN+rVV10": "8.4e-4, 1.1e0, 4.1e3, 3.9e5", "RPBE": "1.2e-1, 5.8e1, 6.9e4, 3.5e6", "fastest_over_slowest": "1.4e2, 52, 17, 8.9"}, "exchange with a surface atom": {"prefactor": "3.1e12, 3.1e12, 3.1e12, 3.1e12 (assumed to be that for hopping in the easiest direction, so these rates may be tenfold off or more)", "PBEsol": "2.0e-3, 2.2e0, 6.7e3, 5.7e5", "r²SCAN+rVV10": "3.5e-3, 3.6e0, 9.4e3, 7.4e5", "RPBE": "2.7e0, 7.3e2, 4.2e5, 1.4e7", "fastest_over_slowest": "1.4e3, 3.3e2, 62, 25"}}, "routes_in_PBEsol": {"barrier for hopping, in the easiest direction": "Routes of this height span the whole plane. On the corrected potential one of them has 1 move, of 2.7 Å, and advances by (0.0, 2.7) Å.", "barrier for exchange with a surface atom": "On the corrected potential the Pd atom that is pushed out ends 3.8 Å from where the adatom was."}, "sites_and_saddles_in_PBEsol": {"lowest site": {"place": "a fourfold hollow", "nearest_neighbours_A": "4 Pd at 2.60", "height_over_the_clean_slab's_outermost_atom_A": 1.72, "most_displaced_atom_of_the_slab": "Pd, by 0.10 Å", "adatom's_Bader_charge_e": 0.65, "adatom's_Hirshfeld_moment_muB": 0.0, "change_in_the_work_function_eV": -0.23, "atoms_around_the_adatom_A": "Sn 0.00 0.00 0.00; Pd 1.42 1.42 -1.65; Pd -1.42 1.42 -1.65; Pd 1.42 -1.42 -1.65; Pd -1.42 -1.42 -1.65; Pd 0.00 0.00 -3.57"}, "saddle of the hop": {"energy_over_the_lowest_site_eV": 0.916, "place": "a bridge", "nearest_neighbours_A": "2 Pd at 2.50", "height_over_the_clean_slab's_outermost_atom_A": 2.03, "most_displaced_atom_of_the_slab": "Pd, by 0.08 Å", "adatom's_Bader_charge_e": 0.65, "adatom's_Hirshfeld_moment_muB": 0.0, "change_in_the_work_function_eV": -0.35, "adatom's_rough_share_of_the_motion_along_the_path": 0.94, "atoms_around_the_adatom_A": "Sn 0.00 0.00 0.00; Pd -1.44 0.00 -2.04; Pd 1.45 0.00 -2.04; Pd -1.36 -2.73 -1.99; Pd -1.36 2.73 -1.99; Pd 1.37 2.73 -1.99; Pd 1.37 -2.73 -1.99; Pd 0.00 -1.38 -3.93; Pd 0.00 1.38 -3.93"}, "saddle of the exchange": {"energy_over_the_lowest_site_eV": 0.899, "nearest_neighbours_A": "3 Pd at 2.51, 1 Pd at 2.68, 1 Pd at 2.94", "height_over_the_clean_slab's_outermost_atom_A": 1.13, "most_displaced_atom_of_the_slab": "Pd, by 1.49 Å, with its neighbours 1 Sn at 2.51, 2 Pd at 2.51, 1 Pd at 2.84, 1 Pd at 2.86 Å", "adatom's_Bader_charge_e": 0.72, "adatom's_Hirshfeld_moment_muB": 0.0, "change_in_the_work_function_eV": -0.14, "adatom's_rough_share_of_the_motion_along_the_path": 0.34, "atoms_around_the_adatom_A": "Sn 0.00 0.00 0.00; Pd 1.94 -1.14 -1.10; Pd -1.77 -1.77 -0.15; Pd -1.14 1.94 -1.10; Pd 1.75 1.75 -1.04; Pd 0.34 0.34 -2.90; Pd 0.40 -2.35 -2.96; Pd -2.35 0.40 -2.96; Pd -0.85 -3.89 -1.13; Pd -3.89 -0.85 -1.13"}, "end of the exchange": {"nearest_neighbours_A": "1 Pd at 2.57, 2 Pd at 2.70, 1 Pd at 2.75, 2 Pd at 2.78, 1 Pd at 2.84, 2 Pd at 2.89", "height_over_the_clean_slab's_outermost_atom_A": 0.14, "most_displaced_atom_of_the_slab": "Pd, by 2.58 Å, with its neighbours 1 Sn at 2.57, 2 Pd at 2.63, 1 Pd at 2.65 Å", "place": "in the place of the atom that it pushed out", "adatom's_Bader_charge_e": 0.83, "adatom's_Hirshfeld_moment_muB": 0.0, "change_in_the_work_function_eV": -0.25, "atoms_around_the_adatom_A": "Sn 0.00 0.00 0.00; Pd -1.43 -1.43 1.59; Pd -0.06 2.70 -0.10; Pd 2.70 -0.06 -0.10; Pd 1.32 1.32 -2.02; Pd -1.43 1.30 -2.00; Pd 1.30 -1.43 -2.00; Pd -1.43 -1.43 -1.98; Pd -2.88 -0.04 -0.11; Pd -0.04 -2.88 -0.11; Pd 2.70 2.70 -0.12; Pd -2.82 2.69 -0.11; Pd 2.70 -2.82 -0.11; Pd -0.07 -0.07 -3.96; Pd -2.86 -2.86 -0.12"}}, "clean_surface": {"work_function_eV": {"PBEsol": 5.24, "r²SCAN+rVV10": 5.14, "RPBE": 4.89}, "top_layer's_d_band_centre_from_the_Fermi_level_eV": {"PBEsol": {"Pd": -1.73}}, "largest_Hirshfeld_moment_of_an_atom_muB": {"PBEsol": 0.0, "r²SCAN+rVV10": 0.47, "RPBE": 0.32}}, "free_atom": {"moment_muB": {"PBEsol": 2.0, "r²SCAN+rVV10": 2.0, "RPBE": 2.0}, "has_fractional_occupations_in": ["PBEsol"]}, "notes_on_the_results": {"doubts": ["For the saddle of the exchange, the program warned in RPBE that it couldn't confirm the electronic state as the lowest.", "The clean slab is magnetic in r²SCAN+rVV10 (up to 0.47 μB on an atom) and RPBE (up to 0.32 μB on an atom), but not in PBEsol. That magnetism may be an error of the functional, which its values then carry."]}, "run_times": ["r²SCAN+rVV10 relaxation of a bulk metal in the DFT code (1 atoms): 9 s on 8 vCPUs (AMD EPYC).", "r²SCAN+rVV10 relaxation of a clean slab (80 atoms): 1,175 s on 16 vCPUs (AMD EPYC).", "PBEsol relaxation of a bulk metal in the DFT code (1 atoms): 7 s on 8 vCPUs (AMD EPYC).", "PBEsol relaxation of a clean slab, 2 runs (80 atoms): 53 to 284 s each on 16 vCPUs (AMD EPYC).", "search for sites and paths on the learned potential PET-MAD-S v1.6.0 (81 atoms): 140 s on 8 vCPUs (AMD EPYC).", "PBEsol single points that steer the search in the DFT code, 2 runs (81 atoms): 14 to 15 s each on one H100.", "search for sites and paths on the learned potential PET-MAD-S v1.6.0, corrected to the DFT points so far, 2 runs (81 atoms): 256 to 259 s each on 8 vCPUs (AMD EPYC).", "PBEsol points that settle a minimum, and its search for lower states, in the DFT code, 2 runs (81 atoms): 29 to 46 s each on one H100.", "PBEsol points that settle a saddle, and its search for lower states, in the DFT code, 2 runs (81 atoms): 42 s each on one H100.", "PBEsol single point of a clean slab, with the search for lower states, in the DFT code (80 atoms): 264 s on 16 vCPUs (AMD EPYC).", "PBEsol states of a free atom in the DFT code (1 atoms): 70 s on 8 vCPUs (AMD EPYC).", "PBEsol single points for the adatom's vibrations in the DFT code, 2 runs (81 atoms): 26 s each on one H100.", "r²SCAN+rVV10 single point of a clean slab, with the search for lower states, in the DFT code (80 atoms): 378 s on 16 vCPUs (AMD EPYC).", "r²SCAN+rVV10 states of a free atom in the DFT code (1 atoms): 148 s on 8 vCPUs (AMD EPYC).", "r²SCAN+rVV10 points that settle a minimum, and its search for lower states, in the DFT code (81 atoms): 35 s on one H100.", "r²SCAN+rVV10 points that settle a saddle, and its search for lower states, in the DFT code, 2 runs (81 atoms): 44 to 50 s each on one H100.", "RPBE relaxation of a bulk metal in the DFT code (1 atoms): 12 s on 8 vCPUs (AMD EPYC).", "RPBE relaxation of a clean slab, 2 runs (80 atoms): 61 to 484 s each on 16 vCPUs (AMD EPYC).", "RPBE single point of a clean slab, with the search for lower states, in the DFT code (80 atoms): 442 s on 16 vCPUs (AMD EPYC).", "RPBE states of a free atom in the DFT code (1 atoms): 39 s on 8 vCPUs (AMD EPYC).", "RPBE points that settle a minimum, and its search for lower states, in the DFT code (81 atoms): 50 s on one H100.", "RPBE points that settle a saddle, and its search for lower states, in the DFT code, 2 runs (81 atoms): 45 to 70 s each on one H100."]}